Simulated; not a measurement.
{"material": "amorphous Sb₂₉Ge₁₀Se₆₁", "nominal_atomic_percent": {"Ge": 10.0, "Sb": 29.0, "Se": 61.0}, "how_its_cells_were_made": "A learned potential (a NEP) cooled 6 melts of about 100 atoms (starting temperature 1200 K) at 0.7 K/ps, under 0.3 GPa, and another, PET-MAD, annealed them. VASP, in r²SCAN+rVV10 without spin, then relaxed each glass's atoms and volume at 0 K. The melts were cooled under a load, which was chosen to bring six trial glasses near their measured densities. So fast a quench leaves more disorder than a real glass has, and the composition may really crystallise or unmix.", "cell": "Number 5 of 6. One cell's values scatter about the glass's.", "atoms_in_the_cell": {"Ge": 10, "Sb": 28, "Se": 60}, "structure": {"method": "A learned potential's quench, last relaxed in r²SCAN+rVV10 by our DFT code.", "cubic_cell_side_angstrom": 14.384, "positions_angstrom": {"Ge": [[10.26, 10.49, 12.67], [11.97, 3.15, 14.07], [13.21, 10.36, 11.31], [4.39, 8.8, 9.37], [13.65, 14.33, 2.25], [10.23, 4.01, 8.65], [0.1, 8.39, 8.11], [0.56, 7.38, 1.13], [5.42, 4.06, 11.03], [13.71, 0.72, 13.08]], "Sb": [[2.38, 2.65, 7.44], [10.05, 9.34, 4.11], [3.67, 8.45, 0.16], [13.33, 3.5, 5.35], [10.59, 0.09, 10.29], [2.86, 6.12, 9.04], [12.53, 5.25, 10.67], [4.46, 3.03, 1.11], [6.75, 6.84, 12.82], [8.97, 0.42, 7.09], [7.98, 13.78, 0.65], [2.34, 11.54, 11.01], [6.74, 8.81, 6.57], [10.86, 11.42, 7.73], [11.54, 6.3, 1.34], [5.84, 1.02, 9.32], [2.58, 11.14, 6.59], [7.76, 3.85, 5.49], [6.39, 1.16, 3.68], [7.73, 9.34, 0.58], [13.58, 6.44, 4.79], [11.98, 13.34, 5.04], [4.16, 12.68, 3.26], [2.43, 1.18, 11.37], [6.62, 12.32, 11.83], [1.88, 1.11, 4.39], [1.44, 10.01, 3.0], [5.69, 6.27, 3.48]], "Se": [[14.3, 3.02, 13.5], [12.44, 3.24, 8.99], [6.99, 1.94, 1.18], [1.26, 4.53, 5.56], [14.01, 2.25, 2.88], [12.1, 13.71, 8.23], [5.87, 6.35, 6.16], [6.4, 0.32, 6.83], [3.95, 5.87, 11.42], [5.28, 5.98, 0.39], [1.5, 3.8, 9.56], [8.88, 1.65, 4.35], [3.43, 0.77, 1.92], [12.62, 10.92, 5.71], [0.38, 13.7, 0.28], [10.89, 4.59, 12.58], [11.42, 0.88, 13.73], [4.54, 11.03, 8.26], [7.93, 5.0, 3.2], [13.68, 10.56, 8.94], [10.93, 6.8, 3.87], [3.25, 0.34, 9.0], [4.29, 4.0, 3.53], [14.19, 14.34, 10.93], [8.35, 14.18, 12.46], [9.9, 10.8, 0.64], [5.54, 3.56, 8.71], [3.98, 10.26, 4.55], [8.97, 7.19, 14.17], [10.08, 4.58, 6.36], [4.3, 9.87, 11.73], [11.7, 8.66, 12.07], [6.06, 12.22, 0.02], [3.35, 13.37, 12.53], [8.88, 2.25, 9.53], [3.68, 13.79, 5.58], [1.68, 7.14, 13.48], [2.66, 10.91, 0.95], [10.86, 3.79, 1.69], [9.38, 8.6, 6.51], [0.43, 1.11, 6.82], [8.21, 10.15, 11.58], [13.97, 5.36, 1.74], [11.73, 12.21, 11.91], [2.51, 7.59, 2.58], [12.72, 7.08, 7.23], [9.48, 12.51, 5.63], [7.59, 9.09, 3.18], [0.98, 7.54, 10.15], [7.56, 4.6, 11.88], [0.62, 13.22, 3.88], [11.54, 13.29, 2.47], [6.81, 8.34, 9.1], [1.85, 8.52, 6.55], [8.69, 13.05, 9.21], [4.96, 2.06, 12.17], [0.64, 10.6, 12.75], [6.8, 12.98, 3.41], [13.56, 9.19, 1.54], [10.26, 6.14, 9.72]]}}, "density": {"method": "The volume that VASP's r²SCAN+rVV10 gave after the learned potential's quench.", "known_error": "It was about 4% under the measured density in 32 chalcogenide glasses and films.", "g_per_cm3": 4.95}, "thermal_conductivity": {"method": "Calculated by the harmonic theory of Allen and Feldman, in r²SCAN+rVV10 without spin, by our plane-wave PAW DFT code. That relaxed the cell's atoms again at its volume, to 0.003 eV/Å, and found its force constants by perturbation theory, at 300 eV and Γ. They were interpolated to 4×4×4 wavevectors, with the long-ranged forces of the Born charges. A mode's diffusivity sums its couplings to the others by the heat flux, and we gave that sum's delta function a Gaussian's standard deviation of 0.36 meV, which is four spacings of the lower half of the modes. The modes have Bose–Einstein statistics, and the structure is frozen at every temperature. Anharmonicity, the long free paths of sound waves, any electrons' heat and a film's interfaces are left out.", "known_error": "It usually reads low, and it failed its check on changes. For about 35 chalcogenide glasses and films at room temperature, it gave a median of about 0.75 of the measured value, and 0.6 to 1.15 for eight in ten. Most bulk selenides read about 0.7, as did Ge₂Sb₂Te₅, the best-measured film, while one laboratory's films and two Te-rich glasses mostly read high. It followed the changes among bulk Ge–Ga–Se glasses, but among like tellurides it did worse than assuming none. Other temperatures are unchecked, and many such glasses soften or crystallise below 600 K.", "at_300_k_w_per_m_k": 0.176, "along_x_y_and_z_at_300_k_w_per_m_k": [0.166, 0.168, 0.196], "by_temperature_w_per_m_k": {"100 K": 0.159, "150 K": 0.169, "200 K": 0.173, "250 K": 0.175, "300 K": 0.176, "400 K": 0.177, "500 K": 0.178, "600 K": 0.178}}, "dielectric_response": {"method": "Perturbation theory in r²SCAN+rVV10 by our DFT code, on one shifted k-point, with the ions' part from the harmonic modes at Γ. One soft mode can dominate that part in a cell.", "known_error": "These weren't checked against measurements, and defect levels in a quenched cell's gap can inflate them. In 99 chalcogenide cells the electronic constant was a median 6% above that of a method in VASP, and the static one 9%.", "electronic_dielectric_constant": 9.6, "static_dielectric_constant": 28.5, "mean_born_charges_e": {"Ge": 2.55, "Sb": 3.28, "Se": -1.95}}, "run_times": ["r²SCAN+rVV10 relaxation, perturbation theory with a field and Allen–Feldman sums in our DFT code (98 atoms): 1,000 s on 16 vCPUs (AMD EPYC)."]}